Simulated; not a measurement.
{"formula": "GeP3", "space_group": "R-3m", "property": "Seebeck coefficient against doping and temperature", "of": {"carriers": "holes"}, "method": {"name": "Boltzmann equation at a constant relaxation time, on HSE06's bands with spin–orbit coupling, as our own script fitted them to its levels and r²SCAN's", "program": "The DFT code and BoltzTraP2 26.3.1", "known_error": "In our tests on five undoped semimetals at 300 K, it had the wrong sign in two, and missed the measured coefficients by 8 to 79 μV/K, while it gave another, Fe₂VAl, a false gap of about 1 eV. In later tests with the DFT code on ScAs and WSi₂, whose bands overlap by over 1 eV, it had the right signs, and missed their small coefficients by up to 7 μV/K. Our only test on a doped crystal whose bands overlap by over 0.1 eV in r²SCAN was Cu₃SbSe₄, which is really a semiconductor, and there it missed measured coefficients by up to 370 μV/K."}, "notes": ["Each mass is that of one parabolic band with as many holes and the same conductivity or Seebeck coefficient. Those are of the holes alone, and count the undoped crystal's own among them.", "The values without an axis are for grains of all orientations side by side.", "While one sign of carrier conducts, the coefficient depends on how the relaxation time changes with energy, and not on its length. The second set of values has scattering in proportion to the density of states, which in doped crystals missed measurements by more, nearly always falling short, and sometimes had the wrong sign. Among undoped semimetals it had the measured sign in CoSi, NbP, NbAs, TaAs and ScAs, but on r²SCAN's bands not in Fe₂VAl.", "Doping only moves the Fermi level in the static crystal's bands, which is crude at 10²¹ per cm³. Phonon drag and polarons are left out, and whether the crystal can be so doped or so heated isn't calculated."], "caution": "Some of these results are doubtful; see the notes after them.", "structure": {"cell": {"a": 7.065, "c": 10.093}, "sites": [["Ge", "6c", 0, 0, 0.2362], ["P", "18h", 0.1589, 0.8411, 0.5526]], "relaxed_in": "r²SCAN", "starting_structure": "a measured one from the Crystallography Open Database"}, "values": {"net_doping_per_cm3": [1e+18, 1e+19, 1e+20, 1e+21], "seebeck_coefficient_microvolt_per_K": {"300 K": [2, 2, 2, 2], "600 K": [5, 5, 5, 4], "900 K": [8, 8, 8, 6]}, "seebeck_coefficient_with_scattering_by_density_of_states_microvolt_per_K": {"300 K": [5, 5, 5, 4], "600 K": [9, 9, 9, 6], "900 K": [12, 12, 12, 7]}, "seebeck_coefficient_by_axis_microvolt_per_K": {"a": {"300 K": [3, 3, 3, 3], "600 K": [7, 7, 7, 5], "900 K": [10, 10, 10, 8]}, "c": {"300 K": [1, 1, 1, 1], "600 K": [3, 3, 3, 2], "900 K": [5, 5, 5, 4]}}, "conductivity_over_relaxation_time_1e18_per_ohm_m_s": {"300 K": [420, 420, 420, 430], "600 K": [420, 420, 420, 430], "900 K": [410, 410, 420, 430]}, "conductivity_over_relaxation_time_by_axis_1e18_per_ohm_m_s": {"a": {"300 K": [330, 330, 330, 350], "600 K": [330, 330, 330, 340], "900 K": [330, 330, 330, 340]}, "c": {"300 K": [590, 590, 590, 590], "600 K": [580, 580, 590, 590], "900 K": [580, 580, 580, 590]}}, "undoped_seebeck_coefficient_microvolt_per_K": {"300 K": 2, "600 K": 5, "900 K": 8}, "undoped_seebeck_coefficient_with_scattering_by_density_of_states_microvolt_per_K": {"300 K": 5, "600 K": 9, "900 K": 12}, "undoped_seebeck_coefficient_by_axis_microvolt_per_K": {"a": {"300 K": 3, "600 K": 7, "900 K": 10}, "c": {"300 K": 1, "600 K": 3, "900 K": 5}}, "undoped_conductivity_over_relaxation_time_1e18_per_ohm_m_s": {"300 K": 420, "600 K": 420, "900 K": 410}, "undoped_conductivity_over_relaxation_time_by_axis_1e18_per_ohm_m_s": {"a": {"300 K": 330, "600 K": 330, "900 K": 330}, "c": {"300 K": 590, "600 K": 580, "900 K": 580}}, "undoped_carriers_of_each_sign_per_cm3": {"300 K": 3.4e+21, "600 K": 3.4e+21, "900 K": 3.4e+21}, "fermi_level_below_the_valence_band_top_eV": {"300 K": [1.09, 1.09, 1.1, 1.19], "600 K": [1.09, 1.09, 1.1, 1.19], "900 K": [1.09, 1.09, 1.1, 1.19]}, "conductivity_mass_in_electron_masses": {"300 K": [0.54, 0.54, 0.55, 0.57], "600 K": [0.55, 0.55, 0.55, 0.58], "900 K": [0.55, 0.55, 0.56, 0.58]}, "seebeck_mass_in_electron_masses": {"300 K": [0.77, 0.77, 0.76, 0.67], "600 K": [0.79, 0.79, 0.78, 0.69], "900 K": [0.8, 0.8, 0.8, 0.72]}, "highest_power_factor_over_relaxation_time_1e10_W_per_m_K2_s": {"300 K": 0.25, "600 K": 1.1, "900 K": 2.5}, "doping_at_that_power_factor_per_cm3": {"300 K": 1e+17, "600 K": 1e+17, "900 K": 1e+17}, "seebeck_coefficient_at_that_power_factor_microvolt_per_K": {"300 K": 2, "600 K": 5, "900 K": 8}, "overlap_of_these_bands_eV": 3.05}, "ground_state": {"method": "r²SCAN", "program": "dft", "energy_above_hull_meV_per_atom": 40, "magnetic_order": "none"}, "notes_on_the_results": {"notes": ["The bands are r²SCAN's, corrected by a fit to HSE06's own levels at 53 k-points. Near the edges the fit misses a point that is left out of it by about 7 meV, on average.", "The bands have an overlap of 3.05 eV, against an overlap of 2.69 eV in r²SCAN with spin–orbit coupling. A narrow gap or an overlap can change much with the method, and these results with it.", "Within 0.3 eV of their top, the valence bands have maxima at a point near k = (0.07, 0.07, 1.5) (6 valleys). Here k is in the reciprocal axes of the conventional cell. Valleys with a barrier of under 15 meV between them count as one.", "BoltzTraP2 interpolated the bands from 832 k-points that symmetry leaves distinct, and misses further points in and around the overlap by about 9 meV.", "If the real crystal has a gap, even HSE06 may leave it too narrow or closed, since the structure was relaxed without one, which can move the bonds that set it.", "The undoped crystal's own electrons and holes change the coefficient by 10 μV/K or more up to 10²¹ per cm³ at 300 K, up to 10²¹ at 600 K and up to 10²¹ at 900 K, and the second set's often at heavier doping and lower temperature too. Those values hang on the overlap, and on giving electrons and holes the same relaxation time.", "The undoped values hang on the overlap, and the coefficient above all on the assumption that electrons and holes have the same relaxation time.", "The highest power factor is sought among the dopings of 10¹⁷ to 10²¹ per cm³ that give the coefficient the carriers' own sign, and leave the Fermi level within 0.5 eV of the overlap. At 300, 600 and 900 K it is still rising at one of those limits. At 300, 600 and 900 K its coefficient is under 100 μV/K in size, so the carriers' own conduction of heat would leave a poor thermoelectric."]}, "run_times": {"this_property": ["r²SCAN+SOC single point with band energies, 9 runs (8 atoms, 400 k-points): from 9 s (bands at 12 k-points) to 33 s (bands at 138 k-points) on 16 vCPUs (AMD EPYC), summing to 2.8 min.", "Gaussian-process model of a hybrid's correction to the bands, 3 runs: 2 to 3 s each on 4 vCPUs (AMD EPYC), summing to 7 s.", "HSE06+SOC single point with band energies, 2 runs (8 atoms, 50 k-points, light settings): 6.6 min (bands at 19 k-points) and 7.2 min (bands at 24 k-points) on 16 vCPUs (AMD EPYC).", "BoltzTraP2, band interpolation and Boltzmann transport (8 atoms, 16 bands, 832 irreducible k-points): 60 s on 4 vCPUs (AMD EPYC).", "BoltzTraP2, band interpolation and search for valleys (8 atoms, 16 bands, 832 irreducible k-points): 44 s on 4 vCPUs (AMD EPYC).", "Together these used 4.6 vCPU-hours."]}}